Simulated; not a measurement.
{"formula": "LaCoP2", "space_group": "P4/nmm", "property": "magnetic moments under pressure", "method": {"name": "r²SCAN, from cells of slightly less and more volume with the shape and atoms relaxed, at 0 K", "program": "dft", "known_error": "In our tests of r²SCAN on three strongly magnetic metals, the net moment's fall with pressure was within 12% of the measured one in two of them, but three times too small in YFe₂, and in 29 crystals whose d ln m/d ln V was 1 or more, another meta-GGA found no magnetic order in half, and typically differed by a factor of two in the rest."}, "notes": ["The remaining notes are on the crystal's structure and ground state.", "r²SCAN puts the magnetic metals Cr, Fe and Co too low in energy beside many of their compounds, so one that has been made can seem unstable, most of all where that element is among its competing phases.", "r²SCAN can give a metal moments that are too large, or that the real one lacks, and can choose the wrong order."], "caution": "Some of these results are doubtful; see the notes after them.", "values": {"log_moment_slope_with_log_volume": 4.99, "hydrostatic_bulk_modulus_GPa": 103}, "structure": {"origin_choice": 2, "cell": {"a": 3.759, "c": 10.263}, "sites": [["La", "2c", 0.25, 0.25, 0.2664], ["Co", "2a", 0.75, 0.25, 0], ["P", "2b", 0.75, 0.25, 0.5], ["P", "2c", 0.25, 0.25, 0.8863]], "relaxed_in": "r²SCAN", "starting_structure": "a guess, made by putting other elements into a known structure and scaling its cell"}, "ground_state": {"method": "r²SCAN", "program": "dft", "energy_above_hull_meV_per_atom": 132, "magnetic_order": "antiferromagnetic", "kind_of_order_is_decided_in_this_method": false}, "notes_on_the_results": {"notes": ["With 2% less and more volume (steps of 0.02 in ln V), and the shape and atoms relaxed, in the same magnetic order, the pressure changes by +2.14 and −1.96 GPa, which is a bulk modulus of 103 GPa. Each 1% of volume changes a by 0.43% and c by 0.15%.", "The integral of the spin density's size, which is 0.15 μB per atom, changes by −10.37% when squeezed and by +9.60% when stretched, so d ln m/d ln V is 4.99.", "A small strain leads to a lower energy, so the structure may be unstable, and these results are for it with its symmetry kept.", "The remaining notes are on the crystal's structure and ground state.", "The magnetic order is undecided, since the lowest states are too close to rank with confidence."]}, "run_times": {"this_property": ["r²SCAN relaxation in a fixed cell, 5 runs (32 atoms, 196 k-points, spin-polarised): from 72 s (2 steps) to 3.4 min (3 steps) on 16 vCPUs (Intel Xeon), summing to 10 min."]}}